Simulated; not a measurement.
{"title": "Selective deposition: Ru(tmm)(CO)₃ [tricarbonyl(trimethylenemethane)ruthenium] on a layer of the inhibitor hexyne [3-hexyne] on bare Pt(111)", "layer": {"each_molecule_binds_by": "hexyne → C₆H₉* + ½ H₂", "molecules_in_the_full_cell": 5, "molecules_per_nm2": 3.0, "note": "The layer is taken as given here, whether or not it would form and last at a process's temperature."}, "notation": "A star marks what is bound to the surface, and an inhibitor's group is written as its formula in square brackets.", "series": [{"series": "Selective deposition: Ru(tmm)(CO)₃ [tricarbonyl(trimethylenemethane)ruthenium] on a layer of hexyne [3-hexyne] on each surface", "what_changes": "the surface"}, {"series": "Selective deposition: each precursor on a layer of hexyne [3-hexyne] on bare Pt(111)", "what_changes": "the precursor"}, {"series": "Selective deposition: Ru(tmm)(CO)₃ [tricarbonyl(trimethylenemethane)ruthenium] on a layer of each inhibitor on bare Pt(111)", "what_changes": "the inhibitor"}], "method": {"slab": "The slab was cut from the bulk crystal, with 4 atomic layers. The lowest 2 are held at the bulk's places. Its pattern was then repeated in a wider cell. Learned potentials proposed the layer's packing. For this record DFT relaxed all but the 50 held atoms of the slab's 175 (Pt₁₀₀C₃₀H₄₅), in a periodic cell of 13.88 by 13.88 Å at 120° (1.67 nm²) that is 30 Å high. Those atoms and that height are the full layer's.", "dft": "Plane-wave PAW DFT, with a cutoff of 570 eV (around which the plane waves fade out), a 2×2 mesh of k-points shifted from Γ by 0.5 and 0.5 of a step, Gaussian smearing of 0.2 eV and a dipole correction. Each gas is one molecule in a box, at the same cutoff. Structures were converged on r²SCAN+rVV10's own forces, to 0.05 eV/Å, or at worst 0.1, unless a doubt says otherwise, by our optimiser, in which a learned potential only chooses the next point. Each energy is then a single point with a search for lower electronic states, magnetic ones included. The values in optB88-vdW and rev-vdW-DF2 are such single points on r²SCAN+rVV10's structures, and not those methods' own minima or saddles.", "search": "The structures were proposed by the potential PET-MAD (PET-MAD-S 1.6, learned from r²SCAN without spin), with D3(BJ) added. For binding, the whole precursor was dropped on the layer from up to 30 starts, and the lowest were briefly annealed with the layer. A reaction's own start counts as bound too, unless the potential's way in to it has a hump that would hinder it. A lower start behind such a hump is noted, or listed as a reaction if it binds by over 1.8 eV. Each search's energies count from the lowest, in DFT, of a few forms of the layer alone, among them any lower one that it had itself made. These reactions were searched, unless a note says otherwise: the sort that is fastest on the clean face and up to two others, at the roomiest places that the layer leaves, and the likeliest of a few sorts of attack on the inhibitor. For each, the precursor was lowered into the layer from up to 30 starts, held with its bonds half made, and annealed. The lowest structures were climbed to saddles, or scanned along those bonds. Where the top was low, the precursor was also drawn back out by stages, to look for a higher point on its way in. DFT then converged the best path's top and its products, but didn't follow the path between them. A saddle has a negative curvature in DFT along the reacting bonds, and may have soft unstable motions besides. Where none was reached, the top is a structure that springs held, without the springs' energy, which can lie above or below the true saddle. Where the way in has a top too, the values are for the one whose free energy at 500 K is estimated to be higher, and each rate takes whichever is higher by its own method and temperature. A second learned potential also annealed some of the best structures, and its structure is used where DFT found that clearly lower. A lower pose or path, or another reaction altogether, may exist.", "states": "All of these are r²SCAN+rVV10's, unless a key names another method. An atom's number is its place in the cell, and a bonded neighbour is any atom within about 1.3 times the sum of the covalent radii, which at a saddle can be a mere contact. Energies count from the surface before the step, with any arriving gas far away. The dipole is the whole cell's, and is positive where its positive end is on top. The room above a site is the mean distance to the inhibitors' nearest heavy atom from points 1.5, 3 and 4.5 Å above it, each counted up to 6 Å. Positions are those of the precursor and the atoms that hold it, with the vacuum along +z.", "rates": "Rates are by transition-state theory, from each named method's energies on r²SCAN+rVV10's structures, with a value for each temperature. The spread is the range of the methods' logarithms. rev-vdW-DF2 and optB88-vdW are close kin, so their agreement shows little. Gases are ideal, with their translation, rigid rotation, symmetry number and spin. Estimated vibrations come from a rule of ours, which turns a gas's rigid motions into soft vibrations and is fitted to calculated ones, so their prefactors are only typical ones. On 919 calculated states, most of them outside that fit, it misses the free energy's thermal part by 12% on average (about 13-fold in a rate at 280 °C), and by far more with bulky ligands, so it's shifted to match a like calculated state where there is one. For a bulky precursor that is bonded or reacting on an insulator's layer, that shift instead comes from fits of ours to how tightly its structure is held, made on about 4,000 calculated states. With each face left out in turn, they miss those states' thermal part by 5% on average (about threefold in a rate at 250 °C). They're less sure in the most crowded states, and at a top that is no saddle. On a conductor's layer the same fits are used, and are less sure, since they were made on insulators. They're corrected there by half of their mean miss on the clean face, for that precursor or else for others. Every site is taken to cover 0.2 nm², to match the calculated one, to ignore its neighbours and to trap each molecule that strikes it while it's empty. Desorption follows from that by detailed balance. “At once” marks a constant over kT/h, about 10¹³ s⁻¹, where this theory fails and no spread is given. A reaction's rate is how fast an unreacted site is converted for good, if that were its only reaction. A product can fall back until its by-product leaves, or until a further step uses it up, which is assumed to take a second. Only the time that a site spends unreacted is counted, so a rate can exceed that step's. An H atom that splits off an arriving molecule on a metal is assumed not to return. The rate includes the wait for a molecule, so it can't exceed the collisions, and methods that all reach that limit may still differ on the barrier. Tunnelling, other conformers and a weakly bound molecule's free gliding are left out, so the spread isn't the whole error. These are single steps on an ideal face, and not rates of growth."}, "known_errors": ["This method's transition states missed our check against measurements: r²SCAN+rVV10 put 18 of 19, mostly of small molecules on silicon and metals, lower against the gas than experiments do, and was off by 0.38 eV on average (76% of their mean size, or 3.7 decades in a rate at 250 °C), and rev-vdW-DF2 by 0.30 eV (59%). A second check judged r²SCAN+rVV10's mean errors by pass marks that we fixed beforehand. Its measurements are mostly of small molecules, and its desorptions mostly of weakly bound ones, near 200 K. The 55 free-energy barriers to desorption from metals were 22% off, mostly too high, which passes, but is no better than guessing one value for all (rev-vdW-DF2 was 30% off, mostly too low, and misses). Without Au and Ag r²SCAN+rVV10's error is 32%, which would miss. The 31 on bare oxides and graphite were 18% off, which passes (rev-vdW-DF2 was 29% off, and misses). The 20 prefactors of desorption were 1.5 decades off, mostly too high, which only just passes, but is no better than guessing one value for all. The 16 free-energy barriers to a first reaction on metals were 26% off, mostly too low, which misses (rev-vdW-DF2 was 26% off, mostly too low, and misses). The 14 free-energy barriers to a layer's decomposition on metals were 51% off, mostly too high, which misses, and is no better than guessing one value for all (rev-vdW-DF2 was 50% off, and misses). The worst was four times too high, in a perfect layer that left its fragments no free site, and 3 more layers gave no value. The 10 chances that a precursor reacts at a collision were 4.2 decades off, too high in 8, which misses, and is no better than guessing one value for all (rev-vdW-DF2 was 4.0 decades off, too high in 8, and misses). About half of those references are our estimates from the dose that saturates a face, whereas the calculation is for its best site. The 12 chances that H₂ or CH₄ reacts at a collision with a metal were 1.6 decades off, too high in 12, which passes (rev-vdW-DF2 was 1.0 decades off, too high in 10, and passes). The 43 full layers' densities were 27% off, which misses. On metals the outcome was right for 42 of 43 molecules that react on heating, and 18 of 27 that leave whole, which misses. Another 5 of its slowest cases hadn't ended. No rate was checked for a precursor of Mo, Ru or Hf, on a native oxide, or for any precursor on a layer.", "The layer is one packing in a small periodic cell, on an ideal slab, and a missing molecule repeats in every cell. A real layer has a range of gaps, and boundaries and dirt, and can spread aside to make room. A co-reactant can also change it, as by hydrolysing a silane's remaining ligands. So these numbers don't say whether a real film grows. No barrier in a layer has been checked against a measurement.", "Forty cases on layers were searched again, from another seed and with twice the effort. In r²SCAN+rVV10, 76 bound states moved by 0.06 eV on average (5% of the binding), and three were lower by 0.2 to 0.9 eV. 126 reactions' tops moved by 0.15 eV (13% of their mean distance from the gas's level): 12 were lower by 0.2 to 1.3 eV, and 14 higher by 0.2 to 1.0. So the fastest rate at 250 °C moved over a hundredfold on 17 of 75 faces. Both searches share their potentials and their rules for sites, and can miss the same path.", "Outside the rates, energies are electronic ones, extrapolated to no smearing, with no zero-point, thermal or entropy terms and no spin–orbit coupling. They hold for this slab and coverage, and the slab's size wasn't varied for this case.", "These are calculated steps on ideal slabs, and no forecast of whether or where a film grows, even where the methods agree. A rule that we built on such steps called 22 of 50 published cases of selective deposition rightly (44%), where always saying “no selectivity” gets 25."], "on_the_full_layer": {"the_layer_alone": {"room_above_the_roomiest_site_Å": 2.6, "work_function_eV": 3.57, "dipole_e_Å": 2.1}, "binding": {"value": {"quantity": "adsorption energy of the whole precursor, which is negative where it binds", "eV": {"r²SCAN+rVV10": -0.65, "optB88-vdW": -0.78, "rev-vdW-DF2": -0.54}, "agreement": "The slab's 3 methods with dispersion agree on the sign, and span 0.24 eV, or 37% of r²SCAN+rVV10's value."}, "held_by": "no bond or hydrogen bond, going by distances", "shortest_distances_Å": {"its H to an inhibitor's H": 2.02}, "height_of_its_Ru_above_the_undisturbed_layer's_highest_heavy_atom_Å": 2.3, "bader_charge_of_the_bound_molecule_e": -0.01}, "reactions": [{"sort": "scission of its Ru–CO bond", "equation": "Ru(tmm)(CO)₃ → Ru(tmm)(CO)₂* + CO*", "outcome": "DFT converged a saddle.", "doubts": ["Its way in between the inhibitors wasn't followed all the way from the gas, and may have a higher point.", "Some of these results are doubtful; see the notes after them."], "values": [{"quantity": "energy of the saddle, from the layer and the gas apart", "eV": {"r²SCAN+rVV10": 2.11, "optB88-vdW": 1.92, "rev-vdW-DF2": 2.29}, "agreement": "The slab's 3 methods with dispersion agree on the sign, and span 0.37 eV, or 18% of r²SCAN+rVV10's value."}, {"quantity": "barrier, from the bound precursor to the saddle", "eV": {"r²SCAN+rVV10": 2.76, "optB88-vdW": 2.7, "rev-vdW-DF2": 2.84}, "agreement": "The slab's 3 methods with dispersion span 0.14 eV, or 5% of r²SCAN+rVV10's value."}, {"quantity": "that top less the same reaction's on the clean face, each from its own reactants apart, in its own cell and at its own best site, which needn't be the same one", "eV": {"r²SCAN+rVV10": 5.81, "optB88-vdW": 4.95, "rev-vdW-DF2": 5.29}, "agreement": "The slab's 3 methods with dispersion agree on the sign, and span 0.86 eV, or 15% of r²SCAN+rVV10's value."}, {"quantity": "reaction energy with all the products on the surface, from the layer and the gas apart", "eV": {"r²SCAN+rVV10": 1.07, "optB88-vdW": 1.12, "rev-vdW-DF2": 1.41}, "agreement": "The slab's 3 methods with dispersion agree on the sign, and span 0.34 eV, or 32% of r²SCAN+rVV10's value."}], "states": [{"state": "the reaction's top", "energy_eV": 2.11, "lengths_Å": {"Ru176–C187": 3.18, "Ru176–Pt88": 2.81, "C187–Pt89": 2.53}, "height_of_its_Ru_above_the_undisturbed_layer's_highest_heavy_atom_Å": 1.1, "bonded_neighbours_Å": {"Pt88": "C187 1.82, H129 1.85, Pt87 2.75, Pt92 2.82, Pt89 2.97, Ru176 2.81", "Pt89": "9 Pt at 2.70 to 2.97", "Ru176": "C191 1.86, C189 1.87, C178 2.08, C180 2.19, C179 2.27, C177 2.30, Pt88 2.81", "C187": "O188 1.16, Pt88 1.82"}, "bader_charges_e": {"Pt88": 0.09, "Pt89": -0.03, "Ru176": 0.77, "C187": 1.04}, "work_function_eV": 4.43, "dipole_e_Å": 1.31}, {"state": "the products on the surface", "energy_eV": 1.07, "lengths_Å": {"Ru176–C187": 2.73, "Ru176–Pt88": 2.87, "C187–Pt89": 1.91}, "height_of_its_Ru_above_the_undisturbed_layer's_highest_heavy_atom_Å": 0.7, "bonded_neighbours_Å": {"Pt88": "C187 1.92, C177 2.13, Pt92 2.85, Pt89 2.89, Pt87 2.91, Ru176 2.87", "Pt89": "C187 1.91, 9 Pt at 2.70 to 2.90", "Ru176": "C191 1.84, C189 1.88, C178 2.14, C180 2.16, C179 2.30, O188 2.18, Pt88 2.87", "C187": "O188 1.22, Pt89 1.91, Pt88 1.92"}, "bader_charges_e": {"Pt88": 0.07, "Pt89": 0.1, "Ru176": 0.92, "C187": 0.84}, "work_function_eV": 3.77, "dipole_e_Å": 1.91}], "notes_on_the_results": {"doubts": ["Its saddle wasn't followed down to the reactants and the products.", "The search moved inhibitors by up to 1.8 Å across the face, and the energies include that. No barrier to those moves was calculated, so the layer may block more than this shows.", "The search drew one of the face's own Pt atoms 2.5 Å up, and the energies include that. No barrier to that was calculated.", "The search drew one of the face's own Pt atoms 2.7 Å up in the products, and the energies include that. No barrier to that was calculated."]}}, {"sort": "scission of one of its C–H bonds", "equation": "Ru(tmm)(CO)₃ → C₇H₅O₃Ru* + H*, by C–H scission", "outcome": "DFT converged a saddle. On the way in between the inhibitors, the potential found no hump that lay above both its own top of the reaction and a level 1.1 eV under the gas.", "doubts": ["Some of these results are doubtful; see the notes after them."], "values": [{"quantity": "energy of the saddle, from the layer and the gas apart", "eV": {"r²SCAN+rVV10": 2.18, "optB88-vdW": 2.2, "rev-vdW-DF2": 2.36}, "agreement": "The slab's 3 methods with dispersion agree on the sign, and span 0.18 eV, or 8% of r²SCAN+rVV10's value."}, {"quantity": "barrier, from the bound precursor to the saddle", "eV": {"r²SCAN+rVV10": 2.83, "optB88-vdW": 2.98, "rev-vdW-DF2": 2.9}, "agreement": "The slab's 3 methods with dispersion span 0.15 eV, or 5% of r²SCAN+rVV10's value."}, {"quantity": "that top less the same reaction's on the clean face, each from its own reactants apart, in its own cell and at its own best site, which needn't be the same one", "eV": {"r²SCAN+rVV10": 5.21, "optB88-vdW": 4.41, "rev-vdW-DF2": 4.68}, "agreement": "The slab's 3 methods with dispersion agree on the sign, and span 0.80 eV, or 15% of r²SCAN+rVV10's value."}, {"quantity": "reaction energy with all the products on the surface, from the layer and the gas apart", "eV": {"r²SCAN+rVV10": 1.56, "optB88-vdW": 1.66, "rev-vdW-DF2": 1.83}, "agreement": "The slab's 3 methods with dispersion agree on the sign, and span 0.27 eV, or 17% of r²SCAN+rVV10's value."}], "states": [{"state": "the reaction's top", "energy_eV": 2.18, "lengths_Å": {"C177–H182": 1.63, "H182–Pt88": 1.58, "C177–Pt92": 2.15}, "height_of_its_Ru_above_the_undisturbed_layer's_highest_heavy_atom_Å": 0.9, "bonded_neighbours_Å": {"Pt88": "H182 1.58, C177 2.13, 9 Pt at 2.72 to 3.09", "Pt92": "C119 2.15, C177 2.15, C118 2.30, Pt88 2.73, Pt93 2.74, Pt87 2.82, Pt96 2.92, Pt91 2.94, Pt95 2.98, Pt62 3.02", "C177": "H181 1.09, C178 1.46, Pt88 2.13, Pt92 2.15", "H182": "Pt88 1.58"}, "bader_charges_e": {"Pt88": 0.07, "Pt92": 0.2, "C177": -0.14, "H182": 0.08}, "work_function_eV": 4.27, "dipole_e_Å": 1.45}, {"state": "the products on the surface", "energy_eV": 1.56, "lengths_Å": {"C177–H182": 2.67, "H182–Pt88": 1.85, "C177–Pt92": 3.35}, "height_of_its_Ru_above_the_undisturbed_layer's_highest_heavy_atom_Å": 1.1, "bonded_neighbours_Å": {"Pt88": "H182 1.85, C177 1.97, Pt87 2.64, Pt92 2.67, Pt83 2.76, Pt84 3.01, Pt93 3.01, Pt89 3.04, Pt62 3.09", "Pt92": "C119 2.16, C118 2.30, 9 Pt at 2.67 to 2.93", "C177": "H181 1.08, C178 1.40, Pt88 1.97", "H182": "Pt84 1.78, Pt89 1.79, Pt88 1.85"}, "bader_charges_e": {"Pt88": 0.17, "Pt92": 0.1, "C177": -0.14, "H182": -0.04}, "work_function_eV": 4.23, "dipole_e_Å": 1.49}], "positions_Å": {"the reaction's top": "Pt88 8.06 1.70 13.10; Pt92 9.60 -0.53 13.36; Ru176 7.52 1.53 17.80; C177 9.02 0.92 14.84; C178 8.63 0.43 16.16; C179 7.47 -0.30 16.59; C180 9.48 0.76 17.30; H181 9.87 1.59 14.96; H182 7.78 1.96 14.62; H183 7.64 -1.15 17.26; H184 6.68 -0.46 15.87; H185 9.72 -0.05 17.99; H186 10.29 1.47 17.16; C187 5.63 1.76 18.01; O188 4.50 1.79 18.25; C189 8.09 3.32 18.23; O190 8.48 4.36 18.51; C191 7.70 0.75 19.49; O192 7.88 0.29 20.53"}, "notes_on_the_results": {"doubts": ["Its saddle wasn't followed down to the reactants and the products."]}}], "not_searched": ["No attack on the inhibitor was searched, since none of the usual sorts suits it and this precursor."], "rates": {"celsius": [150, 250, 350], "gas_pressure_Pa": 10, "log10_collisions_with_a_site_per_second": [4.2, 4.2, 4.1], "the_whole_molecule": {"vibrations": "estimated", "entropy_of_adsorption_J_per_mol_K_at_250_C_and_1_bar": -184, "desorption": {"log10_prefactor_per_second_at_250_C": 17.6, "arrhenius_activation_energy_eV_at_250_C": {"r²SCAN+rVV10": 0.53, "optB88-vdW": 0.66}, "log10_rate_constant_per_second": {"r²SCAN+rVV10": [11.2, 12.4, "at once"], "rev-vdW-DF2": [12.4, "at once", "at once"], "optB88-vdW": [9.6, 11.2, 12.2], "spread": [2.8, null, null]}}, "log10_share_of_sites_taken_if_it_did_not_react": {"r²SCAN+rVV10": [-7.0, -8.2, -9.1], "rev-vdW-DF2": [-8.2, -9.2, -9.9], "optB88-vdW": [-5.4, -7.0, -8.0], "spread": [2.8, 2.2, 1.9]}}, "reactions": [{"equation": "Ru(tmm)(CO)₃ → Ru(tmm)(CO)₂* + CO*", "note": "By r²SCAN+rVV10 at 150 °C its product mostly falls back, so its rate rests on the assumed further step, and would be higher if that is quicker.", "vibrations": "estimated", "over_its_transition_state_from_the_bound_molecule": {"log10_prefactor_per_second_at_250_C": 11.6, "log10_rate_constant_per_second": {"r²SCAN+rVV10": [-20.6, -14.4, -10.3], "rev-vdW-DF2": [-21.5, -15.2, -10.9], "optB88-vdW": [-19.9, -13.9, -9.8], "spread": [1.6, 1.3, 1.1]}}, "log10_rate_per_site_per_second_if_it_were_the_only_reaction": {"r²SCAN+rVV10": [-29.2, -26.6, -24.8], "rev-vdW-DF2": [-33.2, -29.9, -27.6], "optB88-vdW": [-29.7, -27.0, -25.2], "spread": [4.0, 3.3, 2.8]}}, {"equation": "Ru(tmm)(CO)₃ → C₇H₅O₃Ru* + H*, by C–H scission", "note": "By r²SCAN+rVV10 at 150 °C its H could return within a second, so its rate holds only if that H is carried off.", "vibrations": "estimated", "over_its_transition_state_from_the_bound_molecule": {"log10_prefactor_per_second_at_250_C": 11.1, "arrhenius_activation_energy_eV_at_250_C": {"r²SCAN+rVV10": 2.68, "rev-vdW-DF2": 2.75, "optB88-vdW": 2.82}, "log10_rate_constant_per_second": {"r²SCAN+rVV10": [-20.8, -14.7, -10.6], "rev-vdW-DF2": [-21.7, -15.4, -11.2], "optB88-vdW": [-22.6, -16.1, -11.8], "spread": [1.8, 1.4, 1.2]}}, "log10_reverse_rate_constant_per_second": {"r²SCAN+rVV10": [5.5, 6.9, 7.8], "rev-vdW-DF2": [6.6, 7.7, 8.5], "optB88-vdW": [6.4, 7.6, 8.4], "spread": [1.1, 0.8, 0.7]}, "log10_chance_that_a_colliding_molecule_reacts_before_it_leaves": {"r²SCAN+rVV10": [-32.0, -27.1, -23.8], "rev-vdW-DF2": [-34.1, -28.8, -25.2], "optB88-vdW": [-32.2, -27.3, -23.9], "spread": [2.1, 1.7, 1.4]}, "log10_rate_per_site_per_second_if_it_were_the_only_reaction": {"r²SCAN+rVV10": [-27.8, -23.0, -19.7], "rev-vdW-DF2": [-29.8, -24.7, -21.1], "optB88-vdW": [-28.0, -23.1, -19.8], "spread": [2.0, 1.7, 1.4]}}]}}, "on_the_layer_with_one_molecule_missing": {"the_layer_alone": {"room_above_the_roomiest_site_Å": 3.1, "work_function_eV": 3.82, "dipole_e_Å": 1.85}, "binding": {"doubts": ["Some of these results are doubtful; see the notes after them."], "value": {"quantity": "adsorption energy of the whole precursor, which is negative where it binds", "eV": {"r²SCAN+rVV10": -0.68, "optB88-vdW": -0.15, "rev-vdW-DF2": -0.09}, "agreement": "The slab's 3 methods with dispersion agree on the sign, and span 0.59 eV, or 87% of r²SCAN+rVV10's value."}, "held_by": "bonding of its C to the face's Pt and bonding of its Ru to the face's Pt", "shortest_distances_Å": {"its C to the face's Pt": 1.97}, "height_of_its_Ru_above_the_undisturbed_layer's_highest_heavy_atom_Å": -1.4, "bader_charge_of_the_bound_molecule_e": -0.11, "notes_on_the_results": {"doubts": ["The whole precursor also has a lower state between the inhibitors. In r²SCAN+rVV10 it lies at -1.36 eV from the gas, and a held structure on that way in at -0.37. The rates don't wait in it, and so may be too high where it's cool."]}}, "reactions": [{"sort": "scission of its Ru–CO bond", "equation": "Ru(tmm)(CO)₃ → Ru(tmm)(CO)₂* + CO*"}, {"sort": "scission of one of its C–H bonds", "equation": "Ru(tmm)(CO)₃ → C₇H₅O₃Ru* + H*, by C–H scission", "outcome": "DFT converged a saddle, which in the learned potential leads from the whole precursor to the products. On the way in between the inhibitors, the potential found no hump that lay above both its own top of the reaction and a level 1.1 eV under the gas.", "values": [{"quantity": "energy of the saddle, from the layer and the gas apart", "eV": {"r²SCAN+rVV10": -0.21, "optB88-vdW": 0.37, "rev-vdW-DF2": 0.36}, "agreement": "The slab's 3 methods with dispersion disagree on the sign, and span 0.58 eV, or 276% of r²SCAN+rVV10's value."}, {"quantity": "barrier, from the bound precursor to the saddle", "eV": {"r²SCAN+rVV10": 0.47, "optB88-vdW": 0.52, "rev-vdW-DF2": 0.45}, "agreement": "The slab's 3 methods with dispersion span 0.07 eV, or 15% of r²SCAN+rVV10's value."}, {"quantity": "that top less the same reaction's on the clean face, each from its own reactants apart, in its own cell and at its own best site, which needn't be the same one", "eV": {"r²SCAN+rVV10": 2.82, "optB88-vdW": 2.58, "rev-vdW-DF2": 2.69}, "agreement": "The slab's 3 methods with dispersion agree on the sign, and span 0.24 eV, or 9% of r²SCAN+rVV10's value."}, {"quantity": "reaction energy with all the products on the surface, from the layer and the gas apart", "eV": {"r²SCAN+rVV10": -0.54, "optB88-vdW": 0.09, "rev-vdW-DF2": 0.07}, "agreement": "The slab's 3 methods with dispersion disagree on the sign, and span 0.63 eV, or 117% of r²SCAN+rVV10's value."}], "states": [{"state": "the reaction's top", "energy_eV": -0.21, "lengths_Å": {"C165–H170": 1.55, "H170–Pt87": 1.64, "C165–Pt83": 2.02}, "height_of_its_Ru_above_the_undisturbed_layer's_highest_heavy_atom_Å": -1.2, "bonded_neighbours_Å": {"Pt83": "C165 2.02, 9 Pt at 2.73 to 2.95, Ru161 3.11", "Pt87": "H170 1.64, 9 Pt at 2.73 to 2.85", "C165": "H171 1.08, C163 1.42, Pt83 2.02, Ru161 2.40", "H170": "Pt87 1.64"}, "bader_charges_e": {"Pt83": 0.07, "Pt87": -0.03, "C165": -0.23, "H170": 0.04}, "work_function_eV": 4.0, "dipole_e_Å": 1.69}, {"state": "the products on the surface", "energy_eV": -0.54, "lengths_Å": {"C165–H170": 3.15, "H170–Pt87": 1.84, "C165–Pt83": 1.97}, "height_of_its_Ru_above_the_undisturbed_layer's_highest_heavy_atom_Å": -1.2, "bonded_neighbours_Å": {"Pt83": "C165 1.97, 9 Pt at 2.74 to 2.90", "Pt87": "H170 1.84, 9 Pt at 2.71 to 2.87", "C165": "H171 1.08, C163 1.41, Pt83 1.97, Ru161 2.26", "H170": "Pt86 1.84, Pt87 1.84, Pt82 1.86"}, "bader_charges_e": {"Pt83": 0.09, "Pt87": -0.01, "C165": -0.23, "H170": -0.07}, "work_function_eV": 4.03, "dipole_e_Å": 1.67}], "positions_Å": {"the reaction's top": "Pt83 5.48 1.62 13.04; Pt84 6.87 4.11 13.03; Pt87 6.84 -0.74 12.83; Pt88 8.31 1.70 12.93; Ru161 5.51 3.32 15.64; C162 6.87 2.17 16.92; C163 7.05 1.58 15.63; C164 8.36 1.49 14.97; C165 5.92 1.06 14.94; H166 6.24 1.67 17.64; H167 7.73 2.67 17.35; H168 8.65 0.44 15.08; H169 9.14 2.10 15.44; H170 6.50 -0.25 14.36; H171 5.13 0.62 15.52; C172 5.27 4.74 16.80; O173 5.18 5.56 17.61; C174 4.09 2.56 16.67; O175 3.39 2.31 17.56; C176 6.86 4.71 14.92; O177 7.33 5.70 15.38"}}], "not_searched": ["No attack on the inhibitor was searched, since none of the usual sorts suits it and this precursor."], "rates": {"celsius": [150, 250, 350], "gas_pressure_Pa": 10, "log10_collisions_with_a_site_per_second": [4.2, 4.2, 4.1], "the_whole_molecule": {"vibrations": "estimated", "entropy_of_adsorption_J_per_mol_K_at_250_C_and_1_bar": -237, "desorption": {"log10_rate_constant_per_second": {"r²SCAN+rVV10": ["at once", "at once", "at once"], "rev-vdW-DF2": ["at once", "at once", "at once"], "optB88-vdW": ["at once", "at once", "at once"]}}, "log10_share_of_sites_taken_if_it_did_not_react": {"r²SCAN+rVV10": [-9.1, -10.5, -11.5], "rev-vdW-DF2": [-16.2, -16.2, -16.3], "optB88-vdW": [-15.5, -15.7, -15.8], "spread": [7.1, 5.7, 4.8]}}, "reactions": [{"equation": "Ru(tmm)(CO)₃ → Ru(tmm)(CO)₂* + CO*"}, {"equation": "Ru(tmm)(CO)₃ → C₇H₅O₃Ru* + H*, by C–H scission", "note": "By r²SCAN+rVV10 at 150 °C its H could return within a second, so its rate holds only if that H is carried off.", "vibrations": "estimated", "over_its_transition_state_from_the_bound_molecule": {"log10_prefactor_per_second_at_250_C": 12.8, "arrhenius_activation_energy_eV_at_250_C": {"r²SCAN+rVV10": 0.35, "rev-vdW-DF2": 0.32, "optB88-vdW": 0.4}, "log10_rate_constant_per_second": {"r²SCAN+rVV10": [8.6, 9.4, 10.0], "rev-vdW-DF2": [8.9, 9.7, 10.2], "optB88-vdW": [8.1, 9.0, 9.6], "spread": [0.8, 0.7, 0.6]}}, "log10_reverse_rate_constant_per_second": {"r²SCAN+rVV10": [9.0, 9.7, 10.2], "rev-vdW-DF2": [9.5, 10.1, 10.5], "optB88-vdW": [9.6, 10.1, 10.5], "spread": [0.6, 0.4, 0.3]}, "log10_chance_that_a_colliding_molecule_reacts_before_it_leaves": {"r²SCAN+rVV10": [-4.7, -5.3, -5.6], "rev-vdW-DF2": [-11.5, -10.7, -10.2], "optB88-vdW": [-11.6, -10.9, -10.3], "spread": [6.9, 5.6, 4.7]}, "log10_rate_per_site_per_second_if_it_were_the_only_reaction": {"r²SCAN+rVV10": [-0.5, -1.1, -1.5], "rev-vdW-DF2": [-7.2, -6.6, -6.1], "optB88-vdW": [-7.4, -6.7, -6.2], "spread": [6.9, 5.6, 4.7]}}]}}, "run_times": ["annealing of the layer with the learned potential PET-MAD and D3(BJ), 2 runs (160 to 175 atoms): 310 to 560 s each on 16 vCPUs (Intel Xeon).", "search for the precursor's poses on the layer with the learned potential PET-MAD and D3(BJ), 2 runs (177 to 192 atoms): 707 to 1,030 s each on 16 vCPUs (AMD EPYC).", "search for the precursor's reaction in the layer with the learned potential PET-MAD and D3(BJ), 4 runs (177 to 192 atoms): 1,614 to 3,747 s each on 16 vCPUs (AMD EPYC, Intel Xeon).", "r²SCAN+rVV10 relaxation of a molecule in the DFT code, with the learned potential PET-MAD choosing the steps (17 atoms): 77 s on 8 vCPUs (AMD EPYC).", "r²SCAN+rVV10 single point of a molecule in the DFT code, with a search for lower electronic states (17 atoms): 88 s on 8 vCPUs (AMD EPYC).", "r²SCAN+rVV10 relaxation, with the learned potential PET-MAD choosing the steps, 18 runs (160 to 192 atoms): 167 to 3,245 s each on 16 vCPUs (AMD EPYC, Intel Xeon).", "anneals by molecular dynamics, and relaxations with a learned potential, and not DFT, 11 runs (177 to 192 atoms): 134 to 178 s each on one shared H100.", "a run of the DFT code that needed more memory, 9 runs (177 to 192 atoms): 1,021 to 3,088 s each on 16 vCPUs (AMD EPYC, Intel Xeon).", "r²SCAN+rVV10 single point, with a search for lower electronic states, 10 runs (177 to 192 atoms): 1,331 to 3,743 s each on 32 vCPUs (AMD EPYC, Intel Xeon).", "r²SCAN+rVV10 single point, with a search for lower electronic states, 6 runs (160 to 177 atoms): 2,300 to 8,246 s each on 16 vCPUs (AMD EPYC, Intel Xeon).", "r²SCAN+rVV10 search for a saddle in the DFT code, with the learned potential PET-MAD choosing the steps, 7 runs (177 to 192 atoms): 695 to 4,177 s each on 16 vCPUs (AMD EPYC, Intel Xeon).", "rev-vdW-DF2 single point, with a search for lower electronic states, 14 runs (160 to 192 atoms): 1,260 to 4,602 s each on 16 vCPUs (AMD EPYC, Intel Xeon).", "optB88-vdW single point, with a search for lower electronic states, 14 runs (160 to 192 atoms): 1,119 to 5,273 s each on 16 vCPUs (AMD EPYC, Intel Xeon).", "rev-vdW-DF2 single point of a molecule in the DFT code, with a search for lower electronic states (17 atoms): 53 s on 8 vCPUs (Intel Xeon).", "optB88-vdW single point of a molecule in the DFT code, with a search for lower electronic states (17 atoms): 62 s on 8 vCPUs (Intel Xeon).", "r²SCAN+rVV10 held relaxation, with the learned potential PET-MAD choosing the steps (177 atoms): 285 s on 16 vCPUs (AMD EPYC).", "r²SCAN+rVV10 relaxation, with the learned potential PET-MAD choosing the steps (177 atoms): 3,238 s on 32 vCPUs (Intel Xeon)."]}